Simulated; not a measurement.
{"formula": "Te2BrCl", "space_group": "C2/m", "property": "relaxed structure and formation energy", "method": {"name": "r²SCAN+rVV10", "program": "dft", "known_error": "On crystals of molecules or chains in our tests, it missed measured formation enthalpies by 0.07 eV per atom and volumes by 3% on average. Its competing phases and elements may have used any of our builds. Put on one zero, their energies agreed within 0.13 meV per atom in nine of ten, but about one magnetic run in fifty ended in another state."}, "notes": ["The values with spin–orbit coupling rest on a further run, with no atom moved. All the others leave it out.", "The hull is built from a list of measured and predicted phases of these elements, in the same method. Most of those were relaxed by a learned potential and then loosely by DFT, which in a few left the potential's cell as it was.", "A label such as Te1 counts that element's sites, in the structure's order.", "Our list of phases has no other structure of this formula, so none was compared."], "caution": "Some of these results are doubtful; see the notes after them.", "values": {"formation_energy_eV_per_atom": -0.368, "energy_above_hull_meV_per_atom": 22, "cohesive_energy_eV_per_atom": 2.32, "band_gap_eV": 0.96, "gap_is_direct": false, "least_direct_gap_eV": 1.12, "density_g_per_cm3": 4.87, "volume_Å3_per_atom": 31.57, "magnetic_order": "none", "formation_energy_with_spin_orbit_eV_per_atom": -0.363, "band_gap_with_spin_orbit_eV": 0.9, "least_direct_gap_with_spin_orbit_eV": 0.97, "dimensions_of_bonding": 1, "is_polar": false, "nearest_neighbours_Å": {"Te–Cl": 2.42, "Te–Te": 2.9, "Te–Br": 2.94}, "neighbours": {"Te1": "1 Cl at 2.42 Å and 3 Te (2 at 2.90 and 1 at 3.17 Å)", "Te2": "3 Te (2 at 2.90 and 1 at 3.17 Å) and 2 Br at 2.94 Å", "Br": "2 Te at 2.94 Å (88° apart)", "Cl": "1 Te at 2.42 Å"}, "lowest_mixture_of_other_formulas": [{"formula": "Te3Cl2", "space_group": "P2_1/c", "share_of_atoms": 0.625, "formation_energy_eV_per_atom": -0.421, "structure_is_from": "the Materials Project"}, {"formula": "TeBr4", "space_group": "C2/c", "share_of_atoms": 0.268, "formation_energy_eV_per_atom": -0.4, "structure_is_from": "the Materials Project"}, {"formula": "Te2Br", "space_group": "Pnma", "share_of_atoms": 0.107, "formation_energy_eV_per_atom": -0.183, "structure_is_from": "the Materials Project"}], "energy_above_that_mixture_meV_per_atom": 22}, "structure": {"cell": {"a": 14.374, "b": 4.089, "c": 10.879, "beta": 127.8}, "sites": [["Te", "4i", 0.0759, 0, 0.3449], ["Te", "4i", 0.3028, 0, 0.6976], ["Br", "4i", 0.3464, 0, 0.3068], ["Cl", "4i", 0.0923, 0, 0.9286]], "relaxed_in": "r²SCAN+rVV10", "before_relaxation": {"source": "a calculated one, made by putting other elements into a structure from the Materials Project or the Crystallography Open Database and relaxing it with the learned potential PET-OMat", "space_group": "C2/m", "cell": {"a": 15.986, "b": 4.162, "c": 12.549, "beta": 129.17}, "sites": [["Te", "4i", 0.0877, 0, 0.3625], ["Te", "4i", 0.3038, 0, 0.6761], ["Br", "4i", 0.3149, 0, 0.3045], ["Cl", "4i", 0.0712, 0, 0.8789]]}}, "notes_on_the_results": {"notes": ["DFT reaches this structure both by itself and after a learned potential has taken the relaxation's first steps. No distortion of lower symmetry was looked for, except any that an order of spins or orbitals brings, so the crystal may be unstable against one.", "The crystal's relaxation moved far from the starting structure.", "The strongest bonds, judged by their lengths, form chains, and the shortest contact between those is Br–Cl at 3.44 Å.", "The formation energy is relative to trigonal Te, solid Br₂ and Cl₂ molecules.", "No moments survive from a start with parallel spins.", "The band gap is indirect, from the zone-boundary point k = (0, 0, 0.5) to the zone-boundary point k = (1, 0, 0). The least direct gap lies at the zone-boundary point k = (1, 0, −0.5). Here k is in the reciprocal axes of the conventional cell.", "At its size, the gap in r²SCAN+rVV10 is typically 20 to 40% too narrow, by our tests, and can be under half the real one."]}, "run_times": {"relaxation_and_ground_state": ["r²SCAN+rVV10 single point, 3 runs (8 atoms): from 7 s (30 k-points) to 29 s (36 k-points, spin-polarised) on 4 vCPUs (Intel Xeon), summing to 58 s.", "r²SCAN+rVV10 relaxation, 2 runs (8 atoms): 6 s (30 k-points, 2 steps) and 8 s (40 k-points, 10 steps) on 16 vCPUs (AMD EPYC).", "r²SCAN+rVV10 relaxation, 2 runs (8 atoms): 9 s (20 k-points, 10 steps) and 9 s (30 k-points, 6 steps) on 4 vCPUs.", "r²SCAN+rVV10 relaxation (8 atoms, 180 k-points, 6 steps): 4 s on one H100 GPU.", "r²SCAN+rVV10 single point with band energies, 3 runs (8 atoms, 40 k-points): from 8 s (bands at 38 k-points) to 12 s (bands at 87 k-points) on 4 vCPUs, summing to 31 s.", "r²SCAN+rVV10+SOC single point with band energies (8 atoms, 30 k-points, bands at 11 k-points): 16 s on 4 vCPUs (Intel Xeon 6975P-C).", "Together these used 12 vCPU-minutes and 4 s of an H100."]}}